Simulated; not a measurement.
{"formula": "Ti4RhIn3", "space_group": "P4/mmm", "property": "optical response and colour of a metal", "method": {"name": "r²SCAN", "program": "dft", "known_error": "In our tests on 21 metals, its reflectance near 633 nm missed the measured one by 4 percentage points in the median, but by 19 to 28 in copper, TiN and AuAl₂, and in an earlier test by 38 in VN."}, "notes": ["The spectrum is that of independent particles, without local fields or spin–orbit coupling. The free electrons' damping isn't calculated, but taken as 0.1 eV. The transitions between bands are smeared by 0.1 eV, and their lifetimes, which would smooth peaks and dips, are left out.", "A reflectance is a flat surface's at normal incidence, and the colour is that of its mirror reflection in daylight. They and ε are means over polarisations. The film is free-standing and has that mean ε, and the sunlight is AM1.5G. The sphere is far smaller than the wavelength, and a value for a range is a mean over photon energy.", "These are the figures of the magnetic order that is given, and can change much with that order. The plasma energy and colour can be far off if the moments are false.", "The lowest plasmon is taken as the first energy at which ε₁ rises through zero with an ε₂ under 2, or under 5 if that zero is sharp. The strongest peak of energy loss can lie far higher. Over 8 eV ε₁ often grazes zero, so the plasmon can be many eV wide, and another zero could have counted. Its energy hasn't been tested against measurement.", "The remaining notes are on the crystal's structure and ground state.", "r²SCAN can give a metal moments that are too large, or that the real one lacks, and can choose the wrong order."], "values": {"unscreened_plasma_energy_of_free_electrons_eV": 2.95, "least_unscreened_plasma_energy_over_polarisations_eV": 1.6, "polarisation_of_plasmon_and_onset": "across c", "lowest_plasmon_eV": 13.32, "interband_onset_eV": null, "reflectance_percent": {"450 nm": 49, "550 nm": 48, "633 nm": 52, "650 nm": 52}, "permittivity_at_633_nm": {"ε1": 2.1, "ε2": 20}, "interband_ε2": {"0.5 eV": 35, "0.75 eV": 38, "1 eV": 40, "1.25 eV": 33, "1.5 eV": 26, "2 eV": 19, "3 eV": 14, "5 eV": 17}, "colour_CIELAB": {"L*": 76, "a*": 2, "b*": 1, "C*": 2}, "sunlight_absorbed_by_an_opaque_piece_percent": 45, "daylight_through_a_10_nm_film_percent": 25, "width_of_hyperbolic_range_eV": 0.0, "absorption_of_a_small_sphere_in_water_um2_per_um3": {"400 to 700 nm": 14, "700 to 1350 nm": 4.8}, "mean_interband_ε2_from_800_to_2500_nm": 34}, "structure": {"cell": {"a": 2.947, "c": 16.579}, "sites": [["Ti", "2g", 0, 0, 0.1023], ["Ti", "2g", 0, 0, 0.3699], ["Rh", "1c", 0.5, 0.5, 0], ["In", "1d", 0.5, 0.5, 0.5], ["In", "2h", 0.5, 0.5, 0.238]], "relaxed_in": "r²SCAN", "starting_structure": "a calculated one from the Alexandria database"}, "ground_state": {"method": "r²SCAN", "program": "dft", "energy_above_hull_meV_per_atom": 33, "magnetic_order": "antiferromagnetic"}, "notes_on_the_results": {"notes": ["The free electrons' plasma energy is 2.95 eV (3.4 across c and 1.6 along c). The plasmon is given for light polarised across c, where the crystal conducts best. That polarisation's ε₁ first rises through zero at 0.64 eV, but with an ε₂ of 38 that is too damped to count as a plasmon. The lowest zero that is sharp, or has little loss, is the plasmon at 13.32 eV.", "Up to 8 eV, the mean ε₂ of the transitions between bands has a local peak of 18 at 4.9 eV. For light polarised across c, the ε₂ of the transitions between bands is already over 1 at 0.3 eV, the lowest energy that is looked at, so no onset is given. A clear window, in which it stays under 1 just above the plasmon, is looked for only where the plasmon lies under 5 eV.", "At 633 nm, depending on the polarisation, it reflects 53% across c and 49% along c, a contrast of 4 points.", "The absorption of a small sphere of it in water has no strong, clear peak between 0.5 and 5 eV, but rises to 31 μm² per μm³ by 5 eV. The sphere's plasmon needs ε₁ near −3.5 and a small ε₂.", "From 4.71 eV to 5.27 eV, ε₁ is negative for one polarisation and positive for another, and that is the widest of several such stretches. But to count as hyperbolic it has to be larger in size than ε₂ in both, and no such range is 0.05 eV wide. Within that stretch it comes nearest at 5.16 eV, where ε is −8.2 + 17i across c and 1.4 + 14i along c."]}, "run_times": {"this_property": ["r²SCAN single point with independent-particle optics (8 atoms, 576 k-points, 288-point k-mesh for the optics, 122 bands, k·p interpolation between the k-points, spin-polarised): 3.8 min on 4 vCPUs (AMD EPYC)."]}}